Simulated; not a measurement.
{"formula": "Sc3Fe7Cu2", "space_group": "R-3m", "property": "magnetocrystalline anisotropy and orbital moments", "method": {"name": "r²SCAN with spin–orbit coupling, in the projected form, by second variation, summed by tetrahedra, without the spins' canting", "program": "dft", "known_error": "On 20 ferromagnetic metals in our tests, given their measured structures and orders, it had the measured easy direction for 16 and the anisotropy constant within a factor of two for 10, but another order can reverse its sign. r²SCAN has no unique form for spins that can tilt. On 60 random magnets with small cells, in the DFT code but with smearing, older PAW data and coarser k-meshes, the spin–orbit part in its multicollinear form, which we trust less, differed from the projected form's by a median of 21%, and had the other sign for 6."}, "notes": ["The anisotropy is for 0 K, and includes the dipolar energy. We haven't tested the orbital moments against measurements.", "An element's sites are numbered as they come in the structure.", "The remaining notes are on the crystal's structure and ground state.", "r²SCAN puts the magnetic metals Cr, Fe and Co too low in energy beside many of their compounds, so one that has been made can seem unstable, most of all where that element is among its competing phases.", "r²SCAN can give a metal moments that are too large, or that the real one lacks, and can choose the wrong order."], "values": {"anisotropy_constant_MJ_per_m3": -0.035, "anisotropy_energy_meV_per_magnetic_atom": -0.0054, "easy_plane_at_right_angles_to": "c", "direction_is_clear_of_the_k_point_error": true, "field_that_turns_it_out_of_the_plane_T": 0.088, "spin_magnetisation_T": 1.0, "orbital_moments_μB": {"spins along c": {"Sc1": -0.005, "Sc2": -0.004, "Fe1": 0.031, "Fe2": 0.047, "Cu": 0.011}, "spins along a": {"Sc1": -0.002, "Sc2": -0.005, "Fe1": 0.042, "Fe2": 0.044, "Cu": 0.013}}}, "structure": {"cell": {"a": 4.93, "c": 24.416}, "sites": [["Sc", "3a", 0, 0, 0], ["Sc", "6c", 0, 0, 0.1424], ["Fe", "3b", 0, 0, 0.5], ["Fe", "18h", 0.1662, 0.8338, 0.2488], ["Cu", "6c", 0, 0, 0.333]], "relaxed_in": "r²SCAN", "starting_structure": "a calculated one from the Alexandria database"}, "ground_state": {"method": "r²SCAN", "program": "dft", "energy_above_hull_meV_per_atom": 78, "magnetic_order": "ferrimagnetic"}, "notes_on_the_results": {"notes": ["Spin–orbit coupling is added to the collinear state by second variation. In r²SCAN the spin moments within atomic spheres are Sc1 −0.41, Sc2 −0.61, Fe1 2.48, Fe2 2.63, Cu 0.09 μB. The magnetic atoms are taken to be those of Fe1 and Fe2.", "The spins lie in the plane at right angles to c. Along c they cost 0.0054 meV per magnetic atom more, so K = −0.0351 MJ/m³, to within about 0.0092 from the k-points and how they are summed.", "In meV per magnetic atom, the energy along a less that along c is made of +0.0194 from spin–orbit coupling in second variation with smearing, +0.0009 from removing the smearing and −0.0257 from the dipolar fields between the atoms (without a sample's shape). Half the change in each element's spin–orbit energy is Sc +0.0005, Fe +0.0323, Cu −0.0147. That splits what two elements cause together equally between them, and would add up to the first part if second order were exact.", "Orbital moments are means over a site's atoms, projected on orthogonalised (Löwdin) atomic orbitals, in second variation, and positive where parallel to the atom's spin.", "As a magnet it has no easy axis, and so no magnetic hardness.", "The dipolar part is summed over the spin density of the run without spin–orbit coupling. It leaves out each atom's field on itself, taking an atom to be all the points that lie nearest to it. With touching spheres as the atoms, it would be −0.0250 meV per magnetic atom, in place of −0.0257.", "In its projected form, r²SCAN sees the spin density only along the direction that is being tested, so a tilt of the spins away from that direction has no exchange field. Symmetry lets the spins cant when they lie along some of these directions. The projected form leaves out the energy of that canting, which can exceed the whole anisotropy, and reverse its sign.", "The finest k-mesh has 2,048 points. The directions' energies are summed on it by tetrahedra, which have no smearing but converge more slowly with the k-mesh. The density, the spin and orbital moments and the elements' shares have a Gaussian smearing of 0.1 eV. The PAW data and the cutoff, of 561 eV, are the defaults of the DFT code."]}, "run_times": {"this_property": ["r²SCAN single point (12 atoms, 256 k-points, spin-polarised): 64 s on 4 vCPUs (Intel Xeon).", "NumPy and SciPy, dipolar sum over the spin density: 14 s on 4 vCPUs (Intel Xeon).", "r²SCAN single point with force-theorem magnetic anisotropy, continued from the converged state (12 atoms, 256 k-points, 2,048-point k-mesh for the non-self-consistent bands, spin-polarised): 8.5 min on 4 vCPUs (Intel Xeon).", "Together these used 39 vCPU-minutes."]}}